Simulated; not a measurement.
{"formula": "Ag4Au5", "space_group": "I4/mmm", "property": "electric field gradients and quadrupole couplings", "method": {"name": "r²SCAN", "program": "dft", "known_error": "These runs use's own PAW data, which differ from the ground state's."}, "notes": ["The gradients are for atoms at rest. Vzz is the tensor's principal value of largest size. A coupling is the size of eQVzz/h, for the isotope's tabulated quadrupole moment Q (Stone, IAEA, INDC(NDS)-0833, 2021). A site's number counts its element's sites in the structure's order.", "Spin–orbit coupling is left out, which can move the gradients at and beside Au. In our tests it moved some heavy elements' by next to nothing, and Bi's in Bi₂Se₃ by over half."], "caution": "Some of these results are doubtful; see the notes after them.", "structure": {"cell": {"a": 10.099, "c": 3.092}, "sites": [["Ag", "8i", 0.3349, 0, 0], ["Au", "2a", 0, 0, 0], ["Au", "8h", 0.3324, 0.3324, 0]], "relaxed_in": "r²SCAN", "starting_structure": "a calculated one from the Alexandria database"}, "values": {"sites": {"Ag": {"Vzz_1e21_V_per_m2": -0.5, "asymmetry": 0.19}, "Au1": {"Vzz_1e21_V_per_m2": -1.83, "asymmetry": 0.0, "Vzz_axis": "along c (towards a neighbouring Au)", "isotope": "197Au", "quadrupole_coupling_size_MHz": 24.2, "highest_NQR_line_MHz": 12.1}, "Au2": {"Vzz_1e21_V_per_m2": 8.82, "asymmetry": 0.38, "Vzz_axis": "at right angles to c", "isotope": "197Au", "quadrupole_coupling_size_MHz": 117, "highest_NQR_line_MHz": 59.7}}}, "ground_state": {"method": "r²SCAN", "program": "dft", "energy_above_hull_meV_per_atom": 56, "magnetic_order": "none"}, "notes_on_the_results": {"notes": ["By Löwdin's projections in the DFT code, Au1's d orbitals hold 9.76 electrons, and dxy + dx²−y² − (dxz + dyz)/2 − dz² is 0.00, with z along the axis of Vzz; Au2's d orbitals hold 9.79 electrons, and dxy + dx²−y² − (dxz + dyz)/2 − dz² is −0.02, with z along the axis of Vzz. These counts move charge from anions to cations, so they compare only between sites with like neighbours, and to about 0.03 electron. A positive imbalance makes Vzz more positive, but uneven p orbitals, which aren't counted, often outweigh it.", "The gradient at Au1 and Au2 is less sure than the known error says. Those of linear gold(I) were 11 to 38% too small, and those of square-planar gold(III) up to 1.9 mm/s off, most of all where the measured one is near zero.", "At Ag, a coarser mesh of k-points may change the gradient by up to a quarter, or by 0.04 × 10²¹ V/m² where it is small.", "The remaining notes are on the crystal's structure and ground state.", "Another structure of this formula, one from Alexandria in space group I4/mmm too, with much the same sites, lies 45 meV per atom below the crystal."]}, "run_times": {"this_property": ["r²SCAN single point with electric field gradients (9 atoms, 2,560 k-points): 41 s on 4 vCPUs (Intel Xeon).", "r²SCAN single point with electric field gradients on a coarser k-mesh as a check (9 atoms, 1,536 k-points): 33 s on 4 vCPUs (Intel Xeon).", "r²SCAN single point (9 atoms, 648 k-points): 17 s on 4 vCPUs (AMD EPYC).", "Together these used 6.1 vCPU-minutes."]}}